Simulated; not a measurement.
{"formula": "HfZr4N6", "space_group": "Cmcm", "property": "relaxed structure and formation energy", "method": {"name": "r²SCAN", "program": "dft", "known_error": "On compounds other than oxides and halides in our tests, it missed measured formation enthalpies by 0.06 eV per atom and volumes by 1.6% on average. Its competing phases and elements may have used any of our builds. Put on one zero, their energies agreed within 0.13 meV per atom in nine of ten, but about one magnetic run in fifty ended in another state."}, "notes": ["A learned potential took the relaxation's first steps, and DFT finished it. No distortion of lower symmetry was looked for, except any that an order of spins or orbitals brings, so the crystal may be unstable against one.", "The values with spin–orbit coupling rest on a further run, with no atom moved. All the others leave it out.", "The hull is built from a list of measured and predicted phases of these elements, in the same method. Most of those were relaxed by a learned potential and then loosely by DFT, which in a few left the potential's cell as it was.", "In our tests the cohesive energies of 22 transition metals missed by 0.4 eV per atom on average, and a compound carries its elements' errors in proportion.", "The states at the Fermi level are averaged over about 0.1 eV.", "A label such as Zr1 counts that element's sites, in the structure's order.", "The formation energy is relative to hcp Hf, ω-Zr (lower in r²SCAN than its usual form) and N₂ molecules.", "Our list of phases has no other structure of this formula, so none was compared."], "structure": {"cell": {"a": 3.134, "b": 10.629, "c": 16.109}, "sites": [["Hf", "4c", 0, 0.1452, 0.25], ["Zr", "8f", 0, 0.1037, 0.6386], ["Zr", "8f", 0, 0.3654, 0.5471], ["N", "4a", 0, 0, 0], ["N", "4c", 0, 0.7897, 0.25], ["N", "8f", 0, 0.2711, 0.0855], ["N", "8f", 0, 0.4573, 0.6677]], "relaxed_in": "r²SCAN", "before_relaxation": {"source": "a calculated one from the Alexandria database", "space_group": "Cmcm", "cell": {"a": 3.151, "b": 10.687, "c": 16.216}, "sites": [["Hf", "4c", 0, 0.1463, 0.25], ["Zr", "8f", 0, 0.1027, 0.6382], ["Zr", "8f", 0, 0.3652, 0.5467], ["N", "4a", 0, 0, 0], ["N", "4c", 0, 0.7901, 0.25], ["N", "8f", 0, 0.2706, 0.0864], ["N", "8f", 0, 0.4561, 0.6686]]}}, "values": {"formation_energy_eV_per_atom": -1.839, "energy_above_hull_meV_per_atom": 39, "cohesive_energy_eV_per_atom": 7.1, "band_gap_eV": 0.0, "states_at_fermi_level_per_eV_per_atom": 0.24, "unenhanced_sommerfeld_coefficient_mJ_per_K2_per_mol_of_atoms": 0.57, "density_g_per_cm3": 7.77, "volume_Å3_per_atom": 12.2, "magnetic_order": "none", "formation_energy_with_spin_orbit_eV_per_atom": -1.838, "band_gap_with_spin_orbit_eV": 0.0, "states_at_fermi_level_with_spin_orbit_per_eV_per_atom": 0.24, "dimensions_of_bonding": 3, "is_polar": false, "nearest_neighbours_Å": {"Zr–N": 2.12, "Hf–N": 2.19}, "neighbours": {"Hf": "8 N (2 at 2.19, 4 at 2.32 and 2 at 2.97 Å), 2 Hf at 3.13 Å and 10 Zr (2 at 3.20, 4 at 3.58 and 4 at 3.63 Å)", "Zr1": "6 N at 2.12 to 2.49 Å, 8 Zr at 3.13 to 3.59 Å and 3 Hf (1 at 3.20 and 2 at 3.58 Å) [ZrN₆ octahedron, uneven bonds, angles 83 to 101°]", "Zr2": "6 N at 2.17 to 2.36 Å, 10 Zr at 3.13 to 3.39 Å and 2 Hf at 3.63 Å [ZrN₆ octahedron]", "N1": "6 Zr (4 at 2.25 and 2 at 2.49 Å)", "N2": "2 Zr at 2.12 Å and 2 Hf at 2.19 Å", "N3": "5 Zr (2 at 2.22, 2 at 2.23 and 1 at 2.36 Å) and 1 Hf at 2.97 Å", "N4": "3 Zr (1 at 2.17 and 2 at 2.26 Å) and 2 Hf at 2.32 Å"}, "lowest_mixture_of_other_formulas": [{"formula": "Zr4N5", "space_group": "C2/m", "share_of_atoms": 0.409, "formation_energy_eV_per_atom": -1.844, "structure_is_from": "OQMD"}, {"formula": "Hf2ZrN4", "space_group": "Cmcm", "share_of_atoms": 0.318, "formation_energy_eV_per_atom": -1.856, "structure_is_from": "Alexandria"}, {"formula": "ZrN", "space_group": "P6_3/mmc", "share_of_atoms": 0.273, "formation_energy_eV_per_atom": -1.953, "structure_is_from": "our own calculations"}], "energy_above_that_mixture_meV_per_atom": 39}, "notes_on_the_results": {"notes": ["Through its 8 N, Hf shares faces with 2 Hf, edges with 10 Zr, and corners with 6 Zr. Through its 6 N, Zr1 shares edges with 3 Hf and 7 Zr, and corners with 2 Hf and 4 Zr (Zr–N–Zr 115 to 180°). Through its 6 N, Zr2 shares edges with 2 Hf and 10 Zr, and corners with 1 Hf and 4 Zr (Zr–N–Zr 173 to 180°).", "The ZrN in the mixture lies 16 meV per atom below a measured form, which is in space group Fm-3m (COD 1538058).", "No lower state came from starting with parallel spins."]}, "run_times": {"relaxation_and_ground_state": ["The learned potential PET-MAD, first guess at the structure, which DFT may not use (22 atoms): 11 s on 4 vCPUs (Intel Xeon).", "r²SCAN single point, 2 runs (22 atoms): 22 s (40 k-points, spin-polarised) and 23 s (160 k-points, light settings) on 4 vCPUs (Intel Xeon 6975P-C).", "r²SCAN single point, 3 runs (22 atoms): from 10 s (160 k-points, spin-polarised, light settings) to 46 s (441 k-points) on 16 vCPUs, summing to 86 s.", "r²SCAN relaxation, 2 runs (22 atoms): 14 s (160 k-points, 6 steps) and 27 s (441 k-points, 5 steps) on 16 vCPUs (AMD EPYC).", "r²SCAN single point with band energies (22 atoms, 216 k-points, bands at 170 k-points): 49 s on 4 vCPUs (AMD EPYC 9R45).", "r²SCAN single point with density of states (22 atoms, 96 k-points, 768-point k-mesh for the density of states): 12 s on 16 vCPUs (AMD EPYC).", "r²SCAN+SOC single point with density of states (22 atoms, 96 k-points, 768-point k-mesh for the density of states): 67 s on 16 vCPUs (AMD EPYC).", "Together these used 62 vCPU-minutes."]}}